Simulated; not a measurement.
{"series": "Interstitials in monolayer WSSe", "what_changes": "what is put in", "about": "These values are gathered from the members' own records, and the series may have further members that aren't given here. A pair of members is compared in the methods that have both. The methods disagree on it if two put it in opposite orders, each by more than any stated margin, and it's otherwise too close to tell if one is within that margin. Signs are counted likewise. A percentage is null where the mean size is within the margin. Agreement between methods doesn't show that they're right.", "quantities": [{"quantity": "the neutral defect's formation energy, with every element from its own phase, in eV", "methods_and_checks": ["Plane-wave DFT, of single defects or pairs in free-standing monolayers, in cells of 72 to 252 sites at Γ, with no spin–orbit coupling. Each charge's lowest shape and spin was searched for, and charged cells are corrected to a lone defect. HSE06, r²SCAN+rVV10 and rev-vdW-DF2 are relaxed on their own lattices. The screened hybrid, whose exact exchange follows the sheet's screening, is a single point on HSE06's structure. X_Y is X on a site of Y, v a vacancy, ad an adatom and i an interstitial. The levels missed their lab check, by about 15% of the gap against 12 that were measured on substrates, and ordered those no better than chance. HSE06's type of doping was right in 24 of 26 cases. No formation energy was checked against a measurement."], "members": [{"member": "H_i", "HSE06": 1.72, "r²SCAN+rVV10": 1.64, "rev-vdW-DF2": 1.6}, {"member": "C_i", "note": "At the charge 0 the same atoms were 1.1 eV lower as another defect, in HSE06, which isn't counted.", "HSE06": 4.46, "r²SCAN+rVV10": 4.33, "rev-vdW-DF2": 4.06}, {"member": "S_i", "note": "At the charge 0 the same atoms were 4.8 eV lower as another defect, in HSE06, which isn't counted.", "HSE06": 5.52, "r²SCAN+rVV10": 5.37, "rev-vdW-DF2": 5.01}, {"member": "Ti_i", "note": "At the charge 0, r²SCAN+rVV10 has another shape or spin than HSE06, and rev-vdW-DF2 starts from that. At the charge 0 the same atoms were 2.2 eV lower as another defect, in HSE06, which isn't counted.", "HSE06": 4.29, "r²SCAN+rVV10": 4.06, "rev-vdW-DF2": 3.99}, {"member": "Se_i", "note": "At the charge 0 the same atoms were 5.7 eV lower as another defect, in HSE06, which isn't counted.", "HSE06": 7.06, "r²SCAN+rVV10": 6.91, "rev-vdW-DF2": 6.56}, {"member": "W_i", "note": "At the charge 0 the same atoms were 2.0 eV lower as another defect, in HSE06, which isn't counted.", "HSE06": 6.06, "r²SCAN+rVV10": 5.95, "rev-vdW-DF2": 5.67}], "agreement": {"margin": 0.1, "all methods": {"on_each_member's_sign": {"agree": 6, "disagree": 0}, "on_each_pair's_order": {"agree": 14, "disagree": 0, "too_close_to_tell": 1}}, "r²SCAN+rVV10 against HSE06": {"on_each_member's_sign": {"agree": 6, "disagree": 0}, "on_each_pair's_order": {"agree": 15, "disagree": 0}, "mean_difference": -0.142, "mean_absolute_difference_as_percent_of_the_mean_size": 2.9, "mean_absolute_difference_in_changes_between_members_as_percent_of_their_mean_size": 2.7}, "rev-vdW-DF2 against HSE06": {"on_each_member's_sign": {"agree": 6, "disagree": 0}, "on_each_pair's_order": {"agree": 14, "disagree": 0, "too_close_to_tell": 1}, "mean_difference": -0.37, "mean_absolute_difference_as_percent_of_the_mean_size": 7.6, "mean_absolute_difference_in_changes_between_members_as_percent_of_their_mean_size": 7.7}}}, {"quantity": "the (+1/0) level, in eV above the middle of each method's own gap", "methods_and_checks": ["Plane-wave DFT, of single defects or pairs in free-standing monolayers, in cells of 72 to 252 sites at Γ, with no spin–orbit coupling. Each charge's lowest shape and spin was searched for, and charged cells are corrected to a lone defect. HSE06, r²SCAN+rVV10 and rev-vdW-DF2 are relaxed on their own lattices. The screened hybrid, whose exact exchange follows the sheet's screening, is a single point on HSE06's structure. X_Y is X on a site of Y, v a vacancy, ad an adatom and i an interstitial. The levels missed their lab check, by about 15% of the gap against 12 that were measured on substrates, and ordered those no better than chance. HSE06's type of doping was right in 24 of 26 cases. No formation energy was checked against a measurement."], "members": [{"member": "H_i", "note": "HSE06's gap is 2.24 eV.", "HSE06": 0.34, "screened hybrid": 0.35, "r²SCAN+rVV10": 0.33, "rev-vdW-DF2": 0.28}, {"member": "C_i", "note": "HSE06's gap is 2.24 eV. At the charge 0 the same atoms were 1.1 eV lower as another defect, in HSE06, which isn't counted.", "HSE06": -1.14, "screened hybrid": -1.09, "r²SCAN+rVV10": -1.07, "rev-vdW-DF2": -1.07}, {"member": "S_i", "note": "HSE06's gap is 2.24 eV. At the charge +1 the same atoms were 1.6 eV lower as another defect, in r²SCAN+rVV10's rough search, which isn't counted. At the charge 0 the same atoms were 4.8 eV lower as another defect, in HSE06, which isn't counted.", "HSE06": -0.72, "screened hybrid": -0.65, "r²SCAN+rVV10": -0.66, "rev-vdW-DF2": -0.76}, {"member": "Ti_i", "note": "HSE06's gap is 2.24 eV. At the charge 0, r²SCAN+rVV10 has another shape or spin than HSE06, and rev-vdW-DF2 starts from that. At the charge +1 the same atoms were 2.3 eV lower as another defect, in r²SCAN+rVV10's rough search, which isn't counted. At the charge 0 the same atoms were 2.2 eV lower as another defect, in HSE06, which isn't counted.", "r²SCAN+rVV10": -0.7, "rev-vdW-DF2": -0.77}, {"member": "Se_i", "note": "HSE06's gap is 2.24 eV. At the charge +1 the same atoms were 3.6 eV lower as another defect, in HSE06, which isn't counted. At the charge 0 the same atoms were 5.7 eV lower as another defect, in HSE06, which isn't counted. This interstitial is highly metastable, and pushes one of the host's atoms off its site at only some charges. Each form is the lowest that stayed inside the sheet, so its levels and its stable and mid-gap charges may join different centres, and depend on which forms count.", "HSE06": -0.76, "screened hybrid": -0.71, "r²SCAN+rVV10": -0.63, "rev-vdW-DF2": -0.74}, {"member": "W_i", "note": "HSE06's gap is 2.24 eV. At the charge 0 the same atoms were 2.0 eV lower as another defect, in HSE06, which isn't counted.", "HSE06": -0.99, "screened hybrid": -0.94, "r²SCAN+rVV10": -0.91, "rev-vdW-DF2": -0.91}]}, {"quantity": "the (0/-1) level, in eV above the middle of each method's own gap", "methods_and_checks": ["Plane-wave DFT, of single defects or pairs in free-standing monolayers, in cells of 72 to 252 sites at Γ, with no spin–orbit coupling. Each charge's lowest shape and spin was searched for, and charged cells are corrected to a lone defect. HSE06, r²SCAN+rVV10 and rev-vdW-DF2 are relaxed on their own lattices. The screened hybrid, whose exact exchange follows the sheet's screening, is a single point on HSE06's structure. X_Y is X on a site of Y, v a vacancy, ad an adatom and i an interstitial. The levels missed their lab check, by about 15% of the gap against 12 that were measured on substrates, and ordered those no better than chance. HSE06's type of doping was right in 24 of 26 cases. No formation energy was checked against a measurement."], "members": [{"member": "H_i", "note": "HSE06's gap is 2.24 eV. The defect overlaps its images, so this value depends on the cell's size. In r²SCAN+rVV10 it moves by +0.13 eV from Γ to the zone's boundary.", "HSE06": 1.27, "screened hybrid": 1.24, "r²SCAN+rVV10": 1.15, "rev-vdW-DF2": 1.08}, {"member": "C_i", "note": "No such level was found in or near the gap."}, {"member": "S_i", "note": "HSE06's gap is 2.24 eV. At the charge 0 the same atoms were 4.8 eV lower as another defect, in HSE06, which isn't counted. At the charge -1 the same atoms were 5.0 eV lower as another defect, in r²SCAN+rVV10's rough search, which isn't counted.", "HSE06": 1.3, "screened hybrid": 1.3, "r²SCAN+rVV10": 1.24}, {"member": "Ti_i", "note": "HSE06's gap is 2.24 eV. At the charge 0, r²SCAN+rVV10 has another shape or spin than HSE06, and rev-vdW-DF2 starts from that. At the charge 0 the same atoms were 2.2 eV lower as another defect, in HSE06, which isn't counted. At the charge -1 the same atoms were 1.6 eV lower as another defect, in r²SCAN+rVV10's rough search, which isn't counted.", "HSE06": 0.43, "screened hybrid": 0.3}, {"member": "Se_i", "note": "HSE06's gap is 2.24 eV. At the charge 0 the same atoms were 5.7 eV lower as another defect, in HSE06, which isn't counted. At the charge -1 the same atoms were 3.6 eV lower as another defect, in HSE06, which isn't counted. This interstitial is highly metastable, and pushes one of the host's atoms off its site at only some charges. Each form is the lowest that stayed inside the sheet, so its levels and its stable and mid-gap charges may join different centres, and depend on which forms count.", "HSE06": 1.2, "screened hybrid": 1.2, "r²SCAN+rVV10": 1.15, "rev-vdW-DF2": 1.11}, {"member": "W_i", "note": "Its atoms didn't stay as named."}]}]}